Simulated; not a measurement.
{"formula": "AgVO3", "space_group": "Cm", "property": "point defect", "of": {"defect": "Si on V's site", "site": ["V", "2a", 0.8719, 0, 0.3021]}, "method": {"name": "HSE06 supercell at one k-point, with the atoms held where r²SCAN left them after a search in PBEsol, and corrected for its size", "program": "VASP 6.6.1, with our DFT code for the band gap and the permittivities, and pydefect 0.10.1 for the correction", "known_error": "Only two deep acceptors' levels were checked, which were 0.06 and 0.13 eV deeper than measured; it binds localised holes less deeply than our study in r²SCAN, by up to 2 eV in the widest gaps."}, "notes": ["This Si has no valence electron left to give once the defect's charge is −1, so at +1 the further holes are on the host's atoms. Only the nearest neighbours are listed, so longer bonds may be left out.", "The remaining notes are on the crystal's structure and ground state.", "r²SCAN puts Cu's and Ag's filled d levels too high, so such a compound's gap is typically 0.8 to 1.5 eV too narrow, and can close."], "caution": "Some of these results are doubtful; see the notes after them.", "values": {"host_band_gap_eV": 2.85, "stable_charges": [1, 0, -1], "transition_levels": [{"charges": "+1/0", "above_valence_band_eV": 0.67, "below_conduction_band_eV": 2.19}, {"charges": "0/-1", "above_valence_band_eV": 0.8, "below_conduction_band_eV": 2.06}]}, "structure": {"cell": {"a": 18.106, "b": 3.553, "c": 8.012, "beta": 104.64}, "sites": [["Ag", "2a", 0, 0, 0], ["Ag", "2a", 0.0988, 0, 0.7311], ["Ag", "2a", 0.2973, 0, 0.9079], ["Ag", "2a", 0.5508, 0, 0.3697], ["V", "2a", 0.2294, 0, 0.4303], ["V", "2a", 0.4205, 0, 0.6383], ["V", "2a", 0.6772, 0, 0.0944], ["V", "2a", 0.8719, 0, 0.3021], ["O", "2a", 0.1428, 0, 0.4645], ["O", "2a", 0.2005, 0, 0.1529], ["O", "2a", 0.2894, 0, 0.6247], ["O", "2a", 0.3601, 0, 0.3651], ["O", "2a", 0.4279, 0, 0.8517], ["O", "2a", 0.5129, 0, 0.6302], ["O", "2a", 0.5852, 0, 0.104], ["O", "2a", 0.6712, 0, 0.8814], ["O", "2a", 0.7389, 0, 0.3607], ["O", "2a", 0.8126, 0, 0.1024], ["O", "2a", 0.8989, 0, 0.575], ["O", "2a", 0.9587, 0, 0.27]], "relaxed_in": "r²SCAN", "starting_structure": "a calculated one from the Materials Project"}, "ground_state": {"method": "r²SCAN", "program": "our DFT code", "energy_above_hull_meV_per_atom": 0, "magnetic_order": "none"}, "notes_on_the_results": {"notes": ["Charges from +1 to −1 were calculated, in a supercell of 80 atoms whose images lie 10.5 Å apart. There, at one mean-value k-point, away from Γ, VASP relaxed twelve defect structures with PBEsol, and then, with r²SCAN, the best at each charge that the defect held. A relaxation stops, often at its first step in the second functional, once it is predicted to gain under 4 meV more in the first or 8 meV in the second, and that gain is counted. One that runs out of steps may have up to 50 meV left. The size correction (after Kumagai and Oba) uses a static permittivity of 11 to 22 by axis. Of three sites it is on the one that is lowest at a charge of −1, by 0.00 and 0.20 eV in PBEsol. Its other charges were started only there, and on another site its levels may differ. Of the four sites that V has, only three were calculated.", "VASP then ran HSE06 on four of the defect's structures and on the perfect cell, with the atoms held. Those are the states that were stable in r²SCAN or might become so, and the hybrid hasn't tested any other charge. The valence-band top is the perfect cell's highest level, moved by r²SCAN's step from its k-point to the true top, and the gap of 2.9 eV is HSE06's by our DFT code.", "As the Fermi level rises through the gap, the defect's charge goes from +1 to 0, then −1. (+1/0) lies 0.67 eV above the valence-band top and 2.19 eV below the conduction-band bottom. (0/−1) lies 0.80 eV above the valence-band top and 2.06 eV below the conduction-band bottom.", "Counting from the valence-band top, the study from r²SCAN's energies, in the same gap, has (+1/0) unsettled at 0.31 eV; (0/−1) at 0.81 eV. That study's energy at a charge of 0 isn't plain r²SCAN's, whose self-interaction tends to spread a carrier. The trapped hole's energy is taken from its orbital, as calculated in the same structure without that carrier.", "At a charge of −1, it has 5 O at 1.63 to 1.85 Å, where V had 4 O at 1.66 to 1.87 Å. At a charge of 0, with one unpaired electron and 60% of the atoms' spin on one Ag and one O, it has 5 O at 1.66 to 1.82 Å, where V had 4 O at 1.66 to 1.87 Å. At a charge of +1, it has 6 O at 1.74 to 1.81 Å, where V had 4 O at 1.66 to 1.87 Å, and lies 0.5 Å off the site, and two O have formed a bond of 1.57 Å.", "At a charge of 0, HSE06 leaves a force of 1.4 eV/Å, net of any in the perfect cell, on an atom, so that state might gain up to some tenths of an eV by relaxing. With self-interaction taken out, the study in r²SCAN traps a hole 0.81 eV from the valence-band top, at a charge of 0. Methods can differ by half an eV or more on such a carrier, even on one structure.", "The charge 0 is stable by only 0.07 eV, which is within this method's error, so it may not be stable at all. In the study in r²SCAN, the last hole at a charge of +1 is bound hardly more deeply, if at all, than one that traps itself in the perfect crystal, which gains perhaps 0.25 eV with its self-interaction avoided. So it may belong or pass to the host, and that charge may not be stable. In such a compound of V, HSE06's gap may be too wide as well as too narrow, and the levels' depths err with it."]}, "run_times": {"this_property": ["Our DFT code, r²SCAN single point (20 atoms, 60 k-points): 25 s on 4 vCPUs (AMD EPYC).", "Our DFT code, HSE06 single point with band energies (20 atoms, 60 k-points, bands at 4 k-points): 3.6 min on 16 vCPUs (AMD EPYC).", "Our DFT code, r²SCAN single point with band energies (20 atoms, 96 k-points, bands at 4 k-points): 27 s on 4 vCPUs (AMD EPYC).", "Our DFT code, r²SCAN DFPT Γ-point phonons, permittivity and Born charges with their ground state (20 atoms, 80 k-points, further k-points of its own for the field's response): 7 s on one H100 GPU.", "pydefect, finite-size charge corrections, 23 runs: 2 to 5 s each on 4 vCPUs, summing to 62 s.", "Its runs, timed or not, include those on the perfect crystal, and the semilocal search for the defect's structures."]}}